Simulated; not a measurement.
{"formula": "TaMn2B4", "space_group": "Immm", "property": "vacancy", "of": {"defect": "B vacancy", "site": ["B", "4i", 0, 0, 0.4289], "charge": 0}, "method": {"name": "r²SCAN supercell, relaxed in a fixed cell", "program": "dft", "known_error": "In 25 pure metals the vacancy's energy was 0.3 eV from the measured one on average and up to 1.1 eV off; no alloy or metallic compound was checked, and of magnetic compounds only two oxides, whose O vacancies were 0.3 and 0.9 eV too high."}, "notes": ["It is in a ferromagnetic supercell of 105 atoms that repeats every 9.5 Å.", "In the compound the chemical potential of B is at most its element's, and wherever it is lower, the vacancy costs less by as much.", "An element's sites are numbered in the order in which the structure lists them.", "The values leave out spin–orbit coupling.", "The remaining notes are on the crystal's structure and ground state.", "r²SCAN can give a metal moments that are too large, or that the real one lacks, and can choose the wrong order."], "structure": {"cell": {"a": 3.022, "b": 3.158, "c": 12.926}, "sites": [["Ta", "2a", 0, 0, 0], ["Mn", "4j", 0.5, 0, 0.1877], ["B", "4i", 0, 0, 0.4289], ["B", "4j", 0.5, 0, 0.3549]], "relaxed_in": "r²SCAN", "starting_structure": "a calculated one from the Materials Project"}, "values": {"formation_energy_with_its_atom_put_in_its_element_eV": 1.37, "the_same_with_no_atom_moved_eV": 1.44, "element_as": "α-rhombohedral B (space group R-3m)", "change_of_net_moment_muB": 0.7}, "ground_state": {"method": "r²SCAN", "program": "dft", "energy_above_hull_meV_per_atom": 0, "magnetic_order": "ferromagnetic"}, "notes_on_the_results": {"notes": ["Of the sites that DFT relaxed, the cheapest is B1.", "Relaxing moves the nearest atoms: 3 B by 0.02 Å outwards on average.", "A learned potential (PET-OMat) gave DFT its first guesses, and found no other low minimum by pushing the atoms around this vacancy. Also relaxed: B2, 0.57 eV higher (its largest move is Mn's 0.05 Å). That comparison is only on the relaxation's coarser k-points."]}, "run_times": {"this_property": ["The learned potential PET-OMat, relaxations of a supercell with a vacancy (104 atoms, 2 defect positions): 49 s on 16 vCPUs (AMD EPYC).", "r²SCAN relaxation in a fixed cell, 3 runs (3×3×3 k-mesh, spin-polarised, 4 steps): from 1.7 min (104 atoms) to 1.8 min (105 atoms) on 16 vCPUs (AMD EPYC), summing to 5.3 min.", "r²SCAN single point, 4 runs (spin-polarised): from 54 s (7 atoms, 2,160 k-points) to 5.7 min (104 atoms, 144 k-points) on 16 vCPUs (AMD EPYC), summing to 9.0 min.", "r²SCAN single point (7 atoms, 405 k-points, spin-polarised): 10 s on 4 vCPUs (AMD EPYC).", "Together these used 4.0 vCPU-hours.", "Its runs, timed or not, include those on the perfect crystal, but not any shared ones behind its element's energy."]}}